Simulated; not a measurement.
{"formula": "DyZn12", "space_group": "I4/mmm", "property": "plasma frequency and Fermi velocity", "method": {"name": "r²SCAN", "program": "Our DFT code and BoltzTraP2 26.3.1", "known_error": "In our tests on 28 metals, its plasma frequencies missed the measured ones by 13% in the median and were mostly too high, most of all in the magnets Fe and FeSn, at 1.7 and 2.6 times the measured."}, "notes": ["BoltzTraP2 interpolated the bands from 714 irreducible k-points. The sums over the Fermi surface are at 300 K, without spin–orbit coupling. The plasma frequency is Drude's, unscreened. All electrons are taken to have one mean free path λ, which isn't calculated. Correlations that make electrons heavier are left out.", "The remaining notes are on the crystal's structure and ground state.", "Dy is calculated as trivalent, with its 4f electrons held in the core, so their moment and levels are left out. Its PAW file is pslibrary's, regenerated with an added f projector that was set by agreement with VASP."], "values": {"plasma_frequency_eV": 5.91, "rms_fermi_velocity_1e5_m_per_s": 10.9, "resistivity_times_mean_free_path_1e-16_ohm_m2": 15.9, "lowest_plasma_frequency_eV": 5.17, "highest_plasma_frequency_eV": 7.18, "resistivity_times_mean_free_path_along_best_axis_1e-16_ohm_m2": 11.1, "resistivity_times_mean_free_path_along_worst_axis_1e-16_ohm_m2": 20.1}, "structure": {"cell": {"a": 8.745, "c": 5.115}, "sites": [["Dy", "2a", 0, 0, 0], ["Zn", "8f", 0.25, 0.25, 0.25], ["Zn", "8i", 0.3544, 0, 0], ["Zn", "8j", 0.2823, 0.5, 0]], "relaxed_in": "r²SCAN", "starting_structure": "a calculated one from the Materials Project"}, "ground_state": {"method": "r²SCAN", "program": "our DFT code", "energy_above_hull_meV_per_atom": 0, "magnetic_order_without_4f_moments": "none"}, "notes_on_the_results": {"notes": ["The plasma frequency is 5.17 eV in the ab plane and 7.18 along c, with a root mean square of 5.91. On their own k-mesh, these sums have 0.17 states per eV and atom at the Fermi level.", "The resistivity times λ is 20.1 × 10⁻¹⁶ Ω m² in the ab plane and 11.1 along c, with a harmonic mean of 15.9."]}, "run_times": {"this_property": ["Our DFT code, r²SCAN single point with band energies (13 atoms, 256 k-points, bands at 46 k-points): 23 s on 4 vCPUs (AMD EPYC).", "Our DFT code, r²SCAN single point with band energies, 6 runs (13 atoms, 256 k-points): from 13 s (bands at 120 k-points) to 28 s (bands at 714 k-points) on 16 vCPUs (AMD EPYC), summing to 2.0 min.", "BoltzTraP2, band interpolation and Boltzmann transport, 4 runs (13 atoms, 5 bands): from 8 s (120 irreducible k-points) to 9 s (714 irreducible k-points) on 4 vCPUs (AMD EPYC), summing to 34 s.", "Together these used 36 vCPU-minutes."]}}